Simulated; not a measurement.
{"formula": "Mo4Fe2C", "space_group": "Fd-3m", "property": "magnetic ground state among collinear orders", "method": {"name": "r²SCAN", "program": "dft", "known_error": "On metals of V to Ni other than oxides and halides in our tests, it told rightly whether a magnet has a net moment or is an antiferromagnet in 82 of 96, made strong magnets' net moments 14% too large on average, and gave moments to 13 of 22 that have no magnetic order. Its competing phases and elements may have used one too. Put on one zero, their energies agreed within 0.13 meV per atom in nine of ten, but about one magnetic run in fifty ended in another state."}, "notes": ["The moments are spins alone, and a site's is that within a sphere whose radius is about 0.4 of its atom's shortest bond.", "A label such as Mo1 counts that element's sites, in the structure's order.", "Moments that are too large can reverse the polarisation's sign, as they do in iron.", "r²SCAN puts the magnetic metals Cr, Fe and Co too low in energy beside many of their compounds, so one that has been made can seem unstable, most of all where that element is among its competing phases.", "In our tests r²SCAN made most magnetic metals' net moments too large, a few by over half. A weak moment can be several times too large, and even a large one may not be real."], "caution": "Some of these results are doubtful; see the notes after them.", "structure": {"origin_choice": 2, "cell": {"a": 11.343}, "sites": [["Mo", "16c", 0, 0, 0], ["Mo", "48f", 0.4353, 0.125, 0.125], ["Fe", "32e", 0.2088, 0.2088, 0.2088], ["C", "16d", 0.5, 0.5, 0.5]], "relaxed_in": "r²SCAN", "starting_structure": "a calculated one from the Materials Project"}, "values": {"magnetic_order": "ferromagnetic", "kind_of_order_is_decided_in_this_method": true, "net_moment_μB_per_formula_unit": 4.23, "magnetisation_T": 0.54, "site_moments_μB": {"Mo1": -0.37, "Fe": 2.46}, "spin_polarisation_at_fermi_level_percent": -10, "list_of_orders": [{"order": "parallel spins", "energy_meV_per_magnetic_atom": 0}, {"order": "spins opposed in none of the Fe–Fe pairs at 2.69 Å and half at 4.12 Å", "energy_meV_per_magnetic_atom": 78}, {"order": "spins opposed in none of the Fe–Fe pairs at 2.69 Å and all at 4.12 Å", "energy_meV_per_magnetic_atom": 79}, {"order": "spins opposed in half of the Fe–Fe pairs at 2.69 Å and 1/4 at 4.12 Å", "energy_meV_per_magnetic_atom": 114}]}, "ground_state": {"method": "r²SCAN", "program": "dft", "energy_above_hull_meV_per_atom": 83}, "notes_on_the_results": {"notes": ["By their coarse meshes of k-points, the list's energies can be several meV off.", "The polarisation is averaged over about 0.1 eV, and is negative since it favours the minority spin.", "The opposed moments on Mo are too small to count in the order's name, and over 0.5 μB they would make it ferrimagnetic.", "This is the lowest state found from 12 collinear starts. The list's distances and energies, per Fe, are from rougher runs with fewer k-points, on the structure relaxed from parallel spins. With the two compared states relaxed and with the full k-points, the best other state lies 68 meV per Fe higher. The list leaves out further states, from +125 up."]}}